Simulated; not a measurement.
{"formula": "BaAuSn2As", "space_group": "Cmcm", "property": "plasma frequency and Fermi velocity", "method": {"name": "r²SCAN+rVV10", "program": "The DFT code and BoltzTraP2 26.3.1", "known_error": "In our tests on 28 metals, its plasma frequencies missed the measured ones by 13% in the median and were mostly too high, most of all in the magnets Fe and FeSn, at 1.7 and 2.6 times the measured."}, "notes": ["BoltzTraP2 interpolated the bands from 333 irreducible k-points. The sums over the Fermi surface are at 300 K, without spin–orbit coupling. The plasma frequency is Drude's, unscreened. All electrons are taken to have one mean free path λ, which isn't calculated. Correlations that make electrons heavier are left out."], "values": {"plasma_frequency_eV": 3.04, "rms_fermi_velocity_1e5_m_per_s": 5.85, "resistivity_times_mean_free_path_1e-16_ohm_m2": 34.6, "lowest_plasma_frequency_eV": 2.98, "highest_plasma_frequency_eV": 3.14, "resistivity_times_mean_free_path_along_best_axis_1e-16_ohm_m2": 31.6, "resistivity_times_mean_free_path_along_worst_axis_1e-16_ohm_m2": 37.8}, "structure": {"cell": {"a": 4.558, "b": 14.913, "c": 8.349}, "sites": [["Ba", "4c", 0, 0.4343, 0.25], ["Au", "4c", 0, 0.7271, 0.25], ["Sn", "8f", 0, 0.1778, 0.0615], ["As", "4a", 0, 0, 0]], "relaxed_in": "r²SCAN+rVV10", "starting_structure": "a calculated one from the Alexandria database"}, "ground_state": {"method": "r²SCAN+rVV10", "program": "dft", "energy_above_hull_meV_per_atom": 101, "magnetic_order": "none"}, "notes_on_the_results": {"notes": ["The plasma frequency is 3.14 eV along a, 2.99 along c and 2.98 along b, with a root mean square of 3.04. On their own k-mesh, these sums have 0.29 states per eV and atom at the Fermi level.", "The resistivity times λ is 31.6 × 10⁻¹⁶ Ω m² along c, 35.0 along a and 37.8 along b, with a harmonic mean of 34.6."]}, "run_times": {"this_property": ["r²SCAN+rVV10 single point with band energies, 5 runs (10 atoms, 162 k-points): from 12 s (bands at 56 k-points) to 36 s (bands at 333 k-points) on 16 vCPUs, summing to 1.8 min.", "BoltzTraP2, band interpolation and Boltzmann transport, 3 runs (10 atoms, 6 bands): from 3 s (56 irreducible k-points) to 5 s (144 irreducible k-points) on 4 vCPUs (AMD EPYC), summing to 12 s.", "Together these used 29 vCPU-minutes."]}}